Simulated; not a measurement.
{"formula": "Cl3F", "space_group": "Cmc2_1", "property": "spin–orbit splittings at the band edges", "method": {"name": "r²SCAN with spin–orbit coupling", "program": "our DFT code", "known_error": "In our tests on 11 semiconductors with no atom heavier than tellurium, r²SCAN's split-off energies were typically 5% under the measured ones (in Carrier and Wei, arXiv:cond-mat/0403409), while its gaps are usually too narrow, and its spin splittings have had only one test against measurement (Sakano et al., arXiv:1205.3005)."}, "notes": ["The bands, and so the gap, were made self-consistent with spin–orbit coupling, with no atom moved.", "Coordinates of k are in the reciprocal axes of the conventional cell.", "The remaining notes are on the crystal's structure and ground state.", "In a crystal of molecules, the gap in r²SCAN+rVV10 was typically 35 to 45% narrower than by G₀W₀ in our tests."], "values": {"r²SCAN_gap_without_the_coupling_eV": 2.56, "r²SCAN_gap_with_the_coupling_eV": 2.55, "valence_top_at": "zone-boundary point k = (0, 1, 0)", "conduction_bottom_at": "near k = (0.01, 0.52, 0.48)", "valence_spin_splitting_meV": 0, "valence_spin_splitting_coefficient_α_eV_Å": "under 0.05", "conduction_spin_splitting_meV": 1}, "structure": {"cell": {"a": 6.53, "b": 7.881, "c": 7.236}, "sites": [["Cl", "4a", 0, 0.0317, 0], ["Cl", "4a", 0, 0.2795, 0.0717], ["Cl", "4a", 0, 0.3149, 0.4122], ["F", "4a", 0, 0.3596, 0.6444]], "relaxed_in": "r²SCAN+rVV10", "starting_structure": "a calculated one from the Open Quantum Materials Database"}, "ground_state": {"method": "r²SCAN+rVV10", "program": "our DFT code", "energy_above_hull_meV_per_atom": 41, "magnetic_order": "none"}, "repeats": [{"of": "a study of the band edges with spin–orbit coupling", "report": ["VASP calculated the crystal again in r²SCAN with spin–orbit coupling, self-consistently and with no atom moved. VASP's levels were taken at the k-points of our DFT code's edges. The bands without the coupling are our DFT code's, and so is the finding of which levels have opposed spins.", "Band gap with the coupling: 2.56 eV, indirect, from the zone-boundary point k = (0, 1, 0) to a point near k = (0.01, 0.52, 0.48). Here k is in the reciprocal axes of the conventional cell.", "Without the coupling, neither edge is a threefold level that lies clear of the other bands, so no split-off energy is given.", "Spins at the valence edge: the band's two branches lie within 1 meV of each other. Near the zone-boundary point k = (0, 1, 0) they have no splitting that is linear in k, or one with a coefficient under 0.05 eV Å. The fit gives about 0.015, which is too small for this tool to resolve.", "Spins at the conduction edge: the band's two branches lie 1.1 meV apart. The edge is a valley away from the k-points at which time reversal makes them meet, so it has no linear coefficient."]}], "notes_on_the_results": {"notes": ["Without the coupling, neither edge is a threefold level that lies clear of the other bands, so no split-off energy is given.", "Spins at the valence edge: the band's two branches lie within 1 meV of each other. Near the zone-boundary point k = (0, 1, 0) they have no splitting that is linear in k, or one with a coefficient under 0.05 eV Å. The fit gives about 0.014, which is too small to be resolved here.", "Spins at the conduction edge: the band's two branches lie 1.1 meV apart. The edge is a valley away from the k-points at which time reversal makes them meet, so it has no linear coefficient. Of such points the band comes nearest to the edge at the zone-boundary point k = (0.5, 0.5, 0.5), 41 meV higher, near which its branches part by 2αk, with α of 0.10 eV Å along [0 0 1] and next to nothing across it."]}, "run_times": {"this_property": ["Our DFT code, r²SCAN single point, 2 runs (8 atoms): 9 s (60 k-points) and 25 s (216 k-points) on 4 vCPUs (Intel Xeon).", "Our DFT code, r²SCAN single point with band energies, 3 runs (8 atoms, 60 k-points): from 11 s (bands at 10 k-points) to 21 s (bands at 34 k-points) on 4 vCPUs (Intel Xeon), summing to 48 s.", "Our DFT code, r²SCAN+SOC single point with band energies (8 atoms, 60 k-points, with a search for the band edges over many further k-points): 19 s on 16 vCPUs (Intel Xeon).", "Together these used 11 vCPU-minutes."]}}